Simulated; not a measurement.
{"formula": "ZrGeTe4", "space_group": "Cmc2_1", "property": "relaxed structure and ground state", "method": {"name": "B3LYP", "program": "dft", "in_general": "The crystal is relaxed with density functional theory in a plane-wave PAW code, using B3LYP, a hybrid functional that was fitted to molecules, with a fifth of exact exchange, with spin. DFT starts from a learned potential's guess (PET-MAD or PET-OMat) where that lies near the starting structure, and from the starting structure too where the guess goes far. A few collinear magnetic orders are tried wherever a moment survives, and the relaxation keeps the starting symmetry unless such an order lowers it. All this is at 0 K, for perfectly ordered crystals, without zero-point energy, spin–orbit coupling, a Hubbard U or long-range dispersion forces. Here r²SCAN relaxes each crystal first and searches its magnetic orders. B3LYP then relaxes it again on a coarser k-mesh, and its energy is corrected to the usual mesh by the change that r²SCAN shows between the two. In HSE06, where we tested it, that leaves an error of about 2 meV per atom in an insulator, and up to 20 in a metal. Where both functionals give a crystal no moments and a gap of over 0.15 eV, and r²SCAN shows that the coarser mesh displaces its structure, that is corrected in the same way.", "caveats": ["Spin–orbit coupling, which is left out, may narrow this gap. In our tests on 257 tellurides, pooled over methods from PBE and r²SCAN to hybrids and G₀W₀, it took 0.2 eV off the gap in the median, and up to 0.6."]}, "caution": "Some of these results are doubtful; see the notes after them.", "structure": {"cell": {"a": 4.097, "b": 30.161, "c": 11.349}, "sites": [["Zr", "4a", 0, 0.1957, 0], ["Ge", "4a", 0, 0.2622, 0.1932], ["Te", "4a", 0, 0.1794, 0.7264], ["Te", "4a", 0, 0.2376, 0.4239], ["Te", "4a", 0, 0.3355, 0.6798], ["Te", "4a", 0, 0.3764, 0.4654]], "relaxed_in": "B3LYP", "starting_structure": "a measured one from the Crystallography Open Database", "before_relaxation": {"space_group": "Cmc2_1", "cell": {"a": 3.979, "b": 15.93, "c": 10.996}, "sites": [["Zr", "4a", 0, 0.1516, 0], ["Ge", "4a", 0, 0.2722, 0.1904], ["Te", "4a", 0, 0.1187, 0.7267], ["Te", "4a", 0, 0.221, 0.4236], ["Te", "4a", 0, 0.4, 0.6875], ["Te", "4a", 0, 0.4846, 0.4709]]}}, "values": {"volume_Å3_per_atom": 58.44, "density_g_per_cm3": 3.19, "formation_energy_eV_per_atom": -0.592, "band_gap_eV": 1.76, "least_direct_gap_eV": 1.76, "magnetic_order": "none"}, "measured": ["The calculation began from the structure of COD 2215468 (Lee et al., Acta Crystallographica E, 2007, doi:10.1107/S1600536807045862)."], "notes_on_the_results": {"notes": ["Relaxed ZrGeTe₄: space group Cmc2_1, 12 atoms in the primitive cell, 58.44 Å³ per atom, 3.19 g/cm³", "Neighbours: Zr has 1 Ge at 2.97 Å and 7 Te at 3.00 to 3.14 Å. Ge has 3 Te (1 at 2.72 and 2 at 2.73 Å) and 1 Zr at 2.97 Å [GeTe₃, with angles of 92 and 97°]. Te1 has 2 Ge at 2.73 Å (97° apart) and 1 Zr at 3.14 Å. Te2 has 1 Ge at 2.72 Å and 2 Zr at 3.00 Å. Te3 has 1 Te at 2.73 Å and 2 Zr at 3.04 Å. Te4 has 1 Te at 2.73 Å and 2 Zr at 3.02 Å.", "The strongest bonds, judged by their lengths, form layers.", "DFT ends in this structure both from the starting structure and from a learned potential's guess. Those two relaxations were in r²SCAN, from whose result B3LYP went on.", "Formation energy: −0.592 eV per atom, from hcp Zr (space group P6_3/mmc), Ge (space group Fd-3m) and trigonal Te (space group P3_121).", "Magnetism: no moments.", "r²SCAN had relaxed the crystal to 31.45 Å³ per atom.", "Band gap (B3LYP): 1.76 eV, direct, at the zone-boundary point k = (0, 1, 0). The valence bands are as high at a point near k = (0.03, 0.17, 0), to within 0.01 eV. Spin–orbit coupling, which is left out, may narrow this gap. In our tests on 257 tellurides, pooled over methods from PBE and r²SCAN to hybrids and G₀W₀, it took 0.2 eV off the gap in the median, and up to 0.6. On this structure r²SCAN's gap is 1.03 eV, and direct. Here k is in the reciprocal axes of the conventional cell."], "on_the_method": {"caveats": ["Its layers, chains or molecules are all but unbound in this functional, so its volume probably depends on where the relaxation stopped."]}}, "run_times": {"this_calculation": ["r²SCAN single point, 6 runs (12 atoms): from 20 s (20 k-points) to 44 s (80 k-points) on 4 vCPUs, summing to 2.8 min.", "r²SCAN relaxation, 2 runs (12 atoms): 10 s (120 k-points, 2 steps) and 22 s (81 k-points, 8 steps) on 16 vCPUs (AMD EPYC).", "r²SCAN relaxation, 2 runs (12 atoms): 15 s (24 k-points, 4 steps) and 22 s (48 k-points, 6 steps) on 4 vCPUs (AMD EPYC).", "B3LYP relaxation (12 atoms, 24 k-points, 20 steps): 6.4 min on 16 vCPUs (AMD EPYC).", "B3LYP relaxation, 2 runs (12 atoms, 20 k-points): 62 s (2 steps) and 4.2 min (13 steps) on 32 vCPUs (Intel Xeon).", "r²SCAN single point with band energies (12 atoms, 20 k-points, bands at 26 k-points): 11 s on 16 vCPUs (AMD EPYC).", "r²SCAN single point with band energies, 2 runs (12 atoms, 20 k-points): 32 s (bands at 8 k-points) and 34 s (bands at 11 k-points) on 4 vCPUs (Intel Xeon).", "B3LYP single point with band energies (12 atoms, 20 k-points, bands at 2 k-points): 2.2 min on 32 vCPUs (Intel Xeon).", "Together these used 6.1 vCPU-hours."]}}